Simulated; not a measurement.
{"formula": "BaZnIn3", "space_group": "I4mm", "property": "electric field gradients and quadrupole couplings", "method": {"name": "r²SCAN", "program": "dft", "known_error": "In our tests on 74 crystals, 83 quadrupole couplings of various elements lay typically 10% from the measured ones, and within 25% four times in five, though small ones can be far off."}, "notes": ["The gradients are for atoms at rest. Vzz is the tensor's principal value of largest size. A coupling is the size of eQVzz/h, for the isotope's tabulated quadrupole moment Q (Stone, IAEA, INDC(NDS)-0833, 2021). A site's number counts its element's sites in the structure's order.", "Spin–orbit coupling is left out, which can move the gradients at and beside In. In our tests it moved some heavy elements' by next to nothing, and Bi's in Bi₂Se₃ by over half."], "caution": "Some of these results are doubtful; see the notes after them.", "values": {"sites": {"Ba": {"Vzz_1e21_V_per_m2": 3.75, "asymmetry": 0.0, "isotope": "137Ba", "quadrupole_coupling_size_MHz": 21.4, "highest_NQR_line_MHz": 10.7}, "Zn": {"Vzz_1e21_V_per_m2": -1.19, "asymmetry": 0.0, "isotope": "67Zn", "quadrupole_coupling_size_MHz": 3.5, "highest_NQR_line_MHz": 1.05}, "In1": {"Vzz_1e21_V_per_m2": -4.6, "asymmetry": 0.0, "Vzz_axis": "along c (towards a neighbouring Zn)", "isotope": "115In", "quadrupole_coupling_size_MHz": 85.9, "highest_NQR_line_MHz": 14.3}, "In2": {"Vzz_1e21_V_per_m2": -9.98, "asymmetry": 0.24, "Vzz_axis": "along c", "isotope": "115In", "quadrupole_coupling_size_MHz": 186, "highest_NQR_line_MHz": 30.9}}}, "structure": {"cell": {"a": 4.781, "c": 11.999}, "sites": [["Ba", "2a", 0, 0, 0], ["Zn", "2a", 0, 0, 0.3855], ["In", "2a", 0, 0, 0.6099], ["In", "4b", 0, 0.5, 0.2611]], "relaxed_in": "r²SCAN", "starting_structure": "a calculated one from the Materials Project"}, "ground_state": {"method": "r²SCAN", "program": "dft", "energy_above_hull_meV_per_atom": 0, "magnetic_order": "none"}, "notes_on_the_results": {"notes": ["By Löwdin's projections, In1's p orbital along the axis of Vzz holds 0.86 electrons, and the two across it 0.72 each on average; In2's p orbital along the axis of Vzz holds 0.85 electrons, and the two across it 0.68 each on average. These counts move charge from anions to cations, so they compare only between sites with like neighbours, and to about 0.03 electron. In our tests an imbalance of under 0.2 electron followed the gradient poorly.", "At Ba and Zn, a coarser mesh of k-points may change the gradient by up to a quarter, or by 0.04 × 10²¹ V/m² where it is small.", "The remaining notes are on the crystal's structure and ground state.", "Learned potentials relaxed some other structures of this formula and put them higher, and DFT didn't calculate them, so one may still be lower."]}, "run_times": {"this_property": ["r²SCAN single point with electric field gradients, 2 runs (5 atoms): 24 s (1,600 k-points) and 56 s (3,087 k-points) on 4 vCPUs (AMD EPYC).", "r²SCAN single point (5 atoms, 600 k-points): 17 s on 4 vCPUs (AMD EPYC).", "Together these used 6.5 vCPU-minutes."]}}